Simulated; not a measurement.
{"formula": "BaCuCm2O5", "space_group": "P4/mbm", "property": "magnetic ground state among collinear orders", "method": {"name": "r²SCAN+U (U = 3 eV on Cu)", "program": "dft", "known_error": "It can choose the wrong order, or give one to a crystal that really has none, and on three antiferromagnets of divalent Cu in our tests, r²SCAN with a U made the strongest coupling 1.3 to 1.9 times the measured one."}, "notes": ["The moments are spins alone, and a site's is that within a sphere whose radius is about 0.4 of its atom's shortest bond.", "A label such as O2 counts that element's sites, in the structure's order.", "The values with spin–orbit coupling rest on a further run, with no atom moved and the spins started along c. All the others leave it out.", "Nearly all the compounds of Cm from which the hull is built are copies of like elements' compounds, so a missing competing phase is likelier than usual.", "The fillings of the 5f orbitals in these states weren't compared, so some of the difference between them may not be a coupling of the spins.", "In our tests on ten oxides and oxychlorides of divalent Cu, the gap in r²SCAN with a U missed measured ones by 0.4 eV on average, and was from 1.0 too narrow to 0.4 too wide.", "With spin–orbit coupling a gap in r²SCAN+U is usually too narrow, so it needn't be nearer the real one than the gap without."], "caution": "Some of these results are doubtful; see the notes after them.", "values": {"magnetic_order": "antiferromagnetic", "kind_of_order_is_decided_in_this_method": true, "net_moment_μB_per_formula_unit": 0.0, "site_moments_μB": {"Cu": [0.61, -0.61], "Cm": [6.31, -6.31], "O2": [0.08, -0.08]}, "with_spin_orbit": {"sizes_of_spin_moments_μB": {"Cu": 0.6, "Cm": 6.12}}, "without_it_on_the_same_k_points": {"sizes_of_spin_moments_μB": {"Cu": 0.61, "Cm": 6.31}}, "list_of_orders": [{"order": "the ground state's order (spins opposed in none of the Cm–Cm pairs at 3.26 Å, none of the Cm–Cu pairs at 3.34 Å, all of the Cm–Cm pairs at 3.49 Å, all of the Cm–Cu pairs at 4.24 Å, all of the Cu–Cu pairs at 4.71 Å and none of the Cm–Cm pairs at 4.93 Å)", "energy_meV_per_magnetic_atom": -31}, {"order": "spins opposed in none of the Cm–Cm pairs at 3.26 Å, half of the Cm–Cu pairs at 3.34 Å, half of the Cm–Cm pairs at 3.49 Å, all of the Cm–Cu pairs at 4.24 Å, half of the Cu–Cu pairs at 4.71 Å and all of the Cm–Cm pairs at 4.93 Å", "energy_meV_per_magnetic_atom": -25}, {"order": "spins opposed in none of the Cm–Cm pairs at 3.26 Å, half of the Cm–Cu pairs at 3.34 Å, all of the Cm–Cm pairs at 3.49 Å, half of the Cm–Cu pairs at 4.24 Å, all of the Cu–Cu pairs at 4.71 Å and none of the Cm–Cm pairs at 4.93 Å", "energy_meV_per_magnetic_atom": -25}, {"order": "Cm opposed to Cu (spins opposed in none of the Cm–Cm pairs at 3.26 Å, all of the Cm–Cu pairs at 3.34 Å, none of the Cm–Cm pairs at 3.49 Å, all of the Cm–Cu pairs at 4.24 Å, none of the Cu–Cu pairs at 4.71 Å and none of the Cm–Cm pairs at 4.93 Å)", "energy_meV_per_magnetic_atom": -17.6}, {"order": "parallel spins", "energy_meV_per_magnetic_atom": 0}]}, "structure": {"cell": {"a": 6.654, "c": 5.823}, "sites": [["Ba", "2a", 0, 0, 0], ["Cu", "2d", 0, 0.5, 0], ["Cm", "4h", 0.1732, 0.6732, 0.5], ["O", "2b", 0, 0, 0.5], ["O", "8k", 0.3592, 0.8592, 0.2428]], "relaxed_in": "r²SCAN+U (U = 3 eV on Cu)", "starting_structure": "a guess, made by putting other elements into another crystal's structure, with its cell estimated from like compounds, by learned potentials and a fit to DFT's volumes"}, "ground_state": {"method": "r²SCAN+U", "program": "dft", "energy_above_hull_meV_per_atom": 0}, "notes_on_the_results": {"notes": ["By their coarse meshes of k-points, the list's energies can be several meV off.", "Spins are parallel out to 3.34 Å, and opposed in all of the Cm–Cm pairs at 3.48 Å and in all of the Cm–Cu pairs at 4.23 Å. The spins form (100) layers 1.2 Å apart, three up and three down. The pairs that O bridges at over 140° are Cm–O–Cu at 4.23 Å (174°), all opposed; and Cm–O–Cm at 4.92 Å (180°), all parallel.", "This is the lowest state found from 21 collinear starts. The list's distances and energies, per Cu or Cm atom, are from rougher runs with fewer k-points, on the structure relaxed from parallel spins. With the two compared states relaxed and with the full k-points, this state lies 32 meV per Cu or Cm atom below parallel spins. The list leaves out further states, from −24 up.", "The electrons with a U may settle in several states, and this is the lowest that a search found in this cell."]}}